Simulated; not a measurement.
{"formula": "SrSn4", "space_group": "Cmcm", "property": "surface energy and work function", "of": {"face": "(0 1 0)", "termination": "2 Sn, with Sr at 1.46 Å beneath it as cut"}, "method": {"name": "r²SCAN on a slab", "program": "dft", "known_error": "In our r²SCAN tests, work functions were 0.2 eV too low on average and up to 0.7 (37 faces of 16 crystals), and five elements' mean surface energies within 21% of measurement; compounds' are untested."}, "notes": ["The surface stress is rough: in our test on one face of a metal, it went from 0.8 to 1.9 N/m with the mesh and the thickness.", "The cut breaks 12.1 Sn–Sn (3.07 Å) and 12.1 Sr–Sn (3.67 Å) bonds per nm², for the two new faces together.", "The slab is bare and stoichiometric. A learned potential (PET-OMat) chose its cut and starting positions, from which r²SCAN relaxed it. A reconstruction may have been missed, and no other thickness was tried.", "The values leave out spin–orbit coupling.", "The remaining notes are on the crystal's structure and ground state.", "r²SCAN puts grey tin, the reference for Sn, about 0.1 eV per atom too far below white tin, the metal (against the real difference in Mehl et al., arXiv:2010.07168). So a metal's formation energy can be about 0.1 eV too high for each Sn atom, as our fit to measured intermetallics also finds, with a wide scatter. That changes its energy above the hull only where elemental Sn is a competing phase."], "structure": {"cell": {"a": 4.616, "b": 17.553, "c": 7.158}, "sites": [["Sr", "4c", 0, 0.3877, 0.25], ["Sn", "4a", 0, 0, 0], ["Sn", "4c", 0, 0.5893, 0.25], ["Sn", "8f", 0, 0.1957, 0.0472]], "relaxed_in": "r²SCAN", "starting_structure": "a measured one from the Crystallography Open Database", "slab": {"atoms": 20, "thickness_A": 17.6, "surface_cell": {"a": 4.62, "b": 7.16, "gamma": 90.0}}}, "values": {"surface_energy_J_per_m2": 0.4, "work_function_eV": 4.14, "tensile_surface_stress_averaged_over_directions_N_per_m": -0.6, "outer_atoms_move_out_from_slab_middle_A": {"Sn": -0.19}}, "ground_state": {"method": "r²SCAN", "program": "dft", "energy_above_hull_meV_per_atom": 69, "magnetic_order": "none"}, "notes_on_the_results": {"notes": ["Another cut of this face gives 0.45 J/m²."]}, "run_times": {"this_property": ["The learned potential PET-OMat, first guess at the structure, which DFT may not use (10 atoms): 13 s on 4 vCPUs (AMD EPYC).", "The learned potential PET-OMat, screening and relaxations of candidate slabs, 3 runs (at most 112 atoms): from 29 s (1 face) to 6.3 min (14 faces) on 16 vCPUs (AMD EPYC), summing to 8.0 min.", "r²SCAN relaxation in a fixed cell, 5 runs (cell with vacuum): from 34 s (20 atoms, 48 k-points, 5 steps) to 2.8 min (40 atoms, 18 k-points, 12 steps) on 16 vCPUs (AMD EPYC), summing to 8.0 min.", "r²SCAN single point, 10 runs: from 26 s (10 atoms, 720 k-points) to 2.1 min (40 atoms, 36 k-points, cell with vacuum) on 16 vCPUs (AMD EPYC), summing to 9.6 min.", "Together these used 6.8 vCPU-hours.", "These runs were for 5 cuts of its faces together."]}}